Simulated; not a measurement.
{"formula": "FeZr6Cl15", "space_group": "Im-3m", "property": "effective masses", "method": {"name": "r²SCAN+rVV10 without spin–orbit coupling or phonons, as the bare bands' conductivity masses, averaged over each edge's carriers at 300 K", "program": "The DFT code and BoltzTraP2 26.3.1", "known_error": "Our tests don't cover masses that fail their checks, or that are from a gap under 0.1 eV."}, "notes": ["Carrier masses, by BoltzTraP2 on the DFT code's bands in r²SCAN+rVV10 without spin–orbit coupling, whose gap is 0.05 eV. They are averaged over the carriers in all of a band edge's valleys at 300 K, with one relaxation time, and over magnetic domains. The figures in these notes are only a guide, and aren't given as values.", "The remaining notes are on the crystal's structure and ground state.", "r²SCAN+rVV10 can choose the wrong magnetic order, or give one to a crystal that really has none.", "r²SCAN puts the magnetic metals Cr, Fe and Co too low in energy beside many of their compounds, so this crystal's energy above the hull may be too high."], "caution": "Some of these results are doubtful; see the notes after them.", "structure": {"cell": {"a": 10.178}, "sites": [["Fe", "2a", 0, 0, 0], ["Zr", "12e", 0.24, 0, 0], ["Cl", "6b", 0, 0.5, 0.5], ["Cl", "24h", 0, 0.2497, 0.2497]], "relaxed_in": "r²SCAN+rVV10", "starting_structure": "a calculated one from the Materials Project"}, "values": {"electron_mass_mₑ": null, "hole_mass_mₑ": null}, "ground_state": {"method": "r²SCAN+rVV10", "program": "dft", "energy_above_hull_meV_per_atom": 16, "magnetic_order": "ferromagnetic", "kind_of_order_is_decided_in_this_method": false}, "notes_on_the_results": {"notes": ["Electrons, whose edge lies at P: 1.41 mₑ in all directions. Their density-of-states mass, that of one band with both spins which would hold as many carriers as all their valleys do, is 1.65 mₑ. At the edge's own wavevector, the next band of its spin lies 1.84 eV higher. Among the states within 0.1 eV of the edge, that vertical distance falls to about 1.56 eV. The other spin's edge lies about 1.55 eV higher.", "Holes, whose edge lies at Γ: 1.05 mₑ in all directions. Their density-of-states mass, that of one band with both spins which would hold as many carriers as all their valleys do, is 1.10 mₑ. Two bands of one spin meet at the edge. The other spin's edge lies about 0.04 eV lower.", "With a gap under 0.1 eV the masses are unsure, since a slight error in the levels could close it, or change a light mass greatly.", "The remaining notes are on the crystal's structure and ground state.", "The magnetic order is undecided, since the lowest states are too close to rank with confidence.", "A distortion to a lower symmetry strains the crystal by up to 1.5% and shifts atoms by up to 0.04 Å, which is averaged out in the structure that is given.", "In r²SCAN+rVV10, a gap as narrow as this crystal's is often half the real one, or less."]}, "run_times": {"this_property": ["r²SCAN+rVV10 single point with band energies, 6 runs (22 atoms, 192 k-points, spin-polarised): from 27 s (bands at 11 k-points) to 2.0 min (bands at 320 k-points) on 16 vCPUs (AMD EPYC), summing to 7.9 min.", "BoltzTraP2, band interpolation and Boltzmann transport (22 atoms, 6 bands, 343 irreducible k-points): 5 s on 4 vCPUs (AMD EPYC).", "Together these used 2.1 vCPU-hours."]}}